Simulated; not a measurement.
{"material": "I4₁/amd HfSiO₄(110) on Fm-3m TaN(100)", "what": "A dielectric film's permittivity, and the inverse capacitance of its ideal interface, calculated in r²SCAN+rVV10", "check_against_measurements": "The interface capacitance from this method failed its check against measurements, so it is only an ideal, abrupt interface's and shouldn't be taken for a real device's. On six measured capacitors it did worse than guessing, being about 60 m²/F too low for two of amorphous Al₂O₃, for which sapphire stood in, and from 7 too low to 9 too high for the others. The permittivities were far better than guessing, but also missed the bars that were set beforehand: the static one through a few crystals with soft modes, and the electronic one narrowly.", "cell": {"method": "Both lattices are from r²SCAN+rVV10 in VASP, and the electrode is strained to fit the film. This is the pair's smallest fit, whose faces needn't be those that would grow. The learned potential PET-MAD, with D3's dispersion, relaxed 32 placings and chose the endings and how the two lie. r²SCAN+rVV10 in our DFT code then relaxed the stack to 0.01 eV/Å, within any symmetry that it nearly had, and with the electrode's last 3 Å held where that potential left it. The DFT runs have no spin. It wasn't searched for unstable modes, and nothing tests whether the two would react.", "film": {"bulk_lattice_lengths_A": [6.557, 6.557, 5.963], "atoms": 120, "thickness_between_outer_atoms_A": 22.7, "plane_at_the_interface_before_relaxing": "4 O"}, "electrode": {"bulk_lattice_lengths_A": [4.389, 4.389, 4.389], "atoms": 60, "thickness_between_outer_atoms_A": 10.3, "plane_at_the_interface_before_relaxing": "6 Ta and 6 N", "strain_in_the_plane": "−0.4% and −3.9%"}, "shortest_distance_across": "2.08 Å, from the electrode's N to the film's Hf"}, "definitions": "The permittivity is along the film's normal. For a film of thickness t, 1/C per area is t/(ε ε₀) plus this one interface's inverse capacitance, and a capacitor's other interface adds its own. t counts from where the film would begin if all its atoms had the density of its middle, and each Å by which that plane is moved into the film adds 11.29/ε m²/F. A negative value only means that the film acts thinner than t. The added oxide thickness is the same quantity in Å of SiO₂. The electrode's imperfect screening is included. A small part of that, the Fermi level's rise within its bands, was worked out from its levels outside the program. Here t counts from 0.87 Å above the electrode's highest atom. Our DFT code's own output counts t from the input's dielectric_boundary, midway between the two sides, and lacks that small part, so it prints another value.", "with_relaxed_ions": {"method": "r²SCAN+rVV10, on 5×3 k-points with 0.15 eV of Gaussian smearing. A charged sheet over the film draws in 3×10¹² electrons per cm², and the values come from a straight line through the potential's change in the film. The ions relax in its field, at 0 K, with the film free along its normal and in shear but clamped in its plane. Constant forces cancel those that the first relaxation left.", "program": "Our DFT code (PAW, 500 eV)", "known_error": "The permittivity was a median of 4% from measurements at room temperature, on 39 crystals, but four of the five measured above 30 came out 18 to 110% too high. The inverse capacitance failed its check, and in trials on about 40 stacks a thicker film, a tighter relaxation or an electrode's finer k-mesh moved it by up to 0.8 m²/F, but for one that then fell into another structure.", "errors_from_the_lines_bend_and_any_leak_alone": {"permittivity": 0.01, "inverse_capacitance_m2_per_F": 0.01}, "static_permittivity": 11.4, "inverse_interface_capacitance_m2_per_F": -0.4, "added_oxide_thickness_A": -0.1}, "with_frozen_ions": {"method": "r²SCAN+rVV10, on 5×3 k-points with 0.15 eV of Gaussian smearing. A charged sheet over the film draws in 3×10¹² electrons per cm², and the values come from a straight line through the potential's change in the film. The ions are frozen.", "program": "Our DFT code (PAW, 500 eV)", "known_error": "The permittivity was 5% too high on average, against 36 measured crystals. This inverse capacitance wasn't compared with measurements. A k-mesh twice as fine moved it by up to 0.3 m²/F on ten electrodes. VASP repeated it within 0.5 on five of the six stacks that had a value in both codes.", "errors_from_the_lines_bend_and_any_leak_alone": {"permittivity": 0.005, "inverse_capacitance_m2_per_F": 0.05}, "electronic_permittivity": 3.67, "inverse_interface_capacitance_m2_per_F": -1.6, "added_oxide_thickness_A": -0.6}, "bulk_crystal": {"method": "The dielectric response of the film's bulk crystal in r²SCAN+rVV10, along the film's normal, at 0 K and in a fixed cell", "program": "our DFT code", "known_error": "Against measurements, the electronic value was 5% too high on average (41 crystals). The static one was a median of 5% off (43), but up to 60% too high where a mode is soft, and over three times too high in rutile.", "pressure_at_this_lattice_GPa": 0.7, "static_permittivity": 11.4, "electronic_permittivity": 3.66}, "structure": {"about": "As relaxed above. The first 120 atoms are the film's.", "cell_in_the_plane_A": [[3.225, 5.015], [-7.8, 5.015]], "symbols": "O O Hf Si O O O O Hf Si O O O O Hf Si O O O O Hf Si O O O O Hf Si O O O O Hf Si O O O O Hf Si O O O O Hf Si O O O O Hf Si O O O O Hf Si O O O O Hf Si O O O O Hf Si O O O O Hf Si O O O O Hf Si O O O O Hf Si O O O O Hf Si O O O O Hf Si O O O O Hf Si O O O O Hf Si O O O O Hf Si O O Ta N Ta N Ta N Ta N Ta N Ta N Ta N Ta N Ta N Ta N Ta N Ta N Ta N Ta N Ta N Ta N Ta N Ta N Ta N Ta N Ta N Ta N Ta N Ta N Ta N Ta N Ta N Ta N Ta N Ta N", "positions_A": "0.27 3.59 40.20; -4.86 6.46 40.20; -3.44 7.53 39.17; -5.05 5.03 39.42; -0.88 4.72 38.46; -3.70 5.33 38.46; -4.87 7.96 37.77; 0.29 2.09 37.77; -2.29 5.03 36.95; 1.61 2.52 36.93; 1.47 3.88 36.07; -6.05 6.17 36.07; -3.30 6.17 35.49; -1.28 3.88 35.49; -5.05 5.02 34.62; -3.43 7.53 34.62; -4.74 7.09 33.76; 0.15 2.96 33.76; -6.50 5.46 33.15; 1.92 4.59 33.15; 1.61 2.52 32.30; -2.29 5.03 32.29; -0.14 1.38 31.44; -4.44 8.67 31.44; 0.61 3.66 30.83; -5.19 6.39 30.83; -3.44 7.53 29.97; -5.05 5.03 29.97; -0.84 4.58 29.11; -3.75 5.47 29.11; -4.89 7.97 28.51; 0.31 2.08 28.51; -2.29 5.03 27.65; 1.61 2.52 27.65; 1.47 3.89 26.79; -6.05 6.16 26.79; -3.29 6.16 26.18; -1.29 3.89 26.18; -5.04 5.02 25.33; -3.43 7.53 25.33; -4.73 7.09 24.46; 0.15 2.96 24.46; -6.50 5.47 23.87; 1.92 4.58 23.87; 1.61 2.52 23.01; -2.29 5.03 23.00; -0.14 1.37 22.15; -4.44 8.68 22.15; 0.62 3.65 21.52; -5.20 6.40 21.52; -3.45 7.54 20.68; -5.05 5.03 20.67; -0.81 4.56 19.79; -3.77 5.49 19.79; -4.90 8.02 19.19; 0.32 2.03 19.19; 3.22 5.03 18.40; -6.19 7.53 18.30; 1.31 3.91 17.52; -5.89 6.14 17.52; -5.24 3.59 40.20; 0.66 6.46 40.20; -1.15 2.52 39.17; 0.46 5.02 39.42; -6.39 4.72 38.46; 1.81 5.33 38.46; -2.58 2.95 37.77; -2.00 7.10 37.77; 0.00 0.01 36.95; -3.90 2.52 36.93; -4.04 3.88 36.07; -0.54 6.17 36.07; -1.01 1.15 35.49; -3.57 8.90 35.49; 0.46 5.03 34.62; -1.15 2.52 34.62; -2.45 2.08 33.76; -2.13 7.97 33.76; -0.99 5.46 33.15; -3.59 4.59 33.15; -3.90 2.52 32.29; 3.22 5.03 32.30; -2.43 6.39 31.44; -2.15 3.66 31.44; -4.91 3.66 30.83; 0.33 6.39 30.83; -1.15 2.52 29.97; 0.47 5.02 29.97; -6.35 4.59 29.11; 1.77 5.46 29.11; -2.60 2.96 28.51; -1.98 7.09 28.51; 3.22 5.03 27.65; -3.90 2.52 27.65; -4.04 3.88 26.79; -0.54 6.17 26.79; -1.01 1.15 26.18; -3.57 8.90 26.18; 0.46 5.03 25.33; -1.15 2.52 25.33; -2.45 2.08 24.47; -2.13 7.97 24.47; -0.99 5.47 23.86; -3.59 4.58 23.86; -0.68 7.53 23.00; 3.22 5.03 23.01; -2.44 6.39 22.14; -2.14 3.66 22.14; -4.90 3.67 21.55; 0.32 6.38 21.55; -1.13 2.51 20.68; 0.47 5.02 20.67; -6.33 4.55 19.81; 1.75 5.50 19.81; -2.60 2.93 19.25; -1.98 7.12 19.25; -2.29 5.03 18.40; -3.90 2.52 18.37; -3.90 3.88 17.46; -0.68 6.17 17.46; -3.10 3.77 6.37; -0.99 4.19 6.00; -0.99 4.19 8.30; -3.10 3.77 8.55; -3.10 3.77 10.95; -0.97 4.17 10.51; -0.98 4.21 12.98; -3.08 3.77 13.31; -2.99 3.82 15.57; -0.93 4.19 15.13; -0.50 2.10 6.37; 1.61 2.52 6.00; 1.61 2.52 8.30; -0.50 2.10 8.55; -0.49 2.06 10.97; 1.61 2.52 10.51; 1.61 2.52 12.90; -0.50 2.12 13.22; -0.49 1.99 15.32; 1.61 2.52 15.13; -5.70 5.44 6.37; -3.59 5.86 6.00; -3.59 5.86 8.30; -5.70 5.44 8.55; -5.72 5.43 10.97; -3.61 5.88 10.51; -3.60 5.84 12.98; -5.69 5.46 13.28; -5.87 5.41 15.45; -3.66 5.86 15.13; -1.49 6.28 6.37; -2.60 1.68 6.00; -2.60 1.68 8.30; -1.49 6.28 8.55; -1.48 6.28 10.95; -2.61 1.68 10.49; 0.60 6.69 12.95; -1.50 6.28 13.31; -1.59 6.23 15.57; -2.62 1.69 15.16; 1.11 4.61 6.37; 0.00 0.01 6.00; 0.00 0.01 8.30; 1.11 4.61 8.55; 1.14 4.62 10.97; 0.00 0.01 10.40; 3.22 5.03 13.32; 1.11 4.59 13.28; 1.29 4.64 15.45; 0.00 0.01 16.32; -4.09 7.95 6.37; -5.20 3.35 6.00; -5.20 3.35 8.30; -4.09 7.95 8.55; -4.09 7.99 10.97; -5.20 3.35 10.49; -5.19 3.36 12.95; -4.08 7.93 13.22; -4.09 8.06 15.32; -5.19 3.35 15.16"}, "run_times": ["structure search with the learned potential PET-MAD and D3 (180 atoms): 404 s on 16 vCPUs (AMD EPYC).", "r²SCAN+rVV10 relaxation of the stack in our DFT code (180 atoms): 900 s on 16 vCPUs (AMD EPYC).", "r²SCAN+rVV10 gating of the stack with frozen ions in our DFT code (180 atoms): 1,040 s on 16 vCPUs (AMD EPYC).", "r²SCAN+rVV10 gating of the stack with relaxed ions in our DFT code (180 atoms): 3,231 s on 32 vCPUs (AMD EPYC).", "r²SCAN+rVV10 dielectric response of the bulk crystal in our DFT code (12 atoms): 65 s on 16 vCPUs (AMD EPYC)."]}